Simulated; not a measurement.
{"subject": "A step of wet etching: the Ge–F bond of [GeF₅–F]²⁻, attacked in water by OH⁻, with 3 further water molecules", "context": "The molecule can be a dissolved product of etching. The etchant is met in TMAH, KOH and ammonia baths. Clusters and etchants are crossed systematically, so this needn't be a workable etch, and one step's rate isn't a film's etch rate.", "cluster_smiles": "[F][Ge-2:1]([F])([F])([F])([F])[F:2]", "etchant_smiles": "[OH-:3]", "numbered_atoms": "1 is the centre, 2 leaves it, and 3 or an atom like it attacks. Protons on N, O, S and halogens are free to move, so the names are of the starting forms.", "total_charge": -3, "method": {"search": "A learned potential (OrbMol-v2), with a correction for the solvent that we fitted to DFT, searched at random for the complexes, intermediates and saddles, with protons passing directly or by way of the other molecules. It kept only paths on which the named etchant breaks the named bond, though a water may bind the centre too, and which leave the cluster's other bonds whole. So an attack by another of the molecules, on another bond or on a capping group may be faster. Most of that search ran on a quicker network that we taught to copy the potential, which then refined the lowest. All structures are closed shells, so no path by way of radicals, or of the solid's own electrons and holes, was searched.", "structures_and_vibrations": "B3LYP-D4 in PySCF, in a C-PCM continuum of water with SMD's radii (but at least 2 Å for metals), then converged the lowest candidates, followed each saddle downhill to both its ends by relaxations in short steps, and gave the vibrations, by differences of its forces. Its basis is def2-SVP on H to F, and def2-TZVP on heavier atoms without the main groups' f functions, with diffuse functions on N, chalcogens and halogens. Every structure, vibration and energy here is from DFT or beyond. ", "energies": "Final energies are single points by PySCF, in the def2-TZVPD basis with density fitting, in SMD's continuum of water at 25 °C, with SMD18's radii for Br and I and at least 2 Å for each metal. Elements past Kr have def2's scalar-relativistic core potentials, and there is no other relativity, no spin–orbit coupling and no counterpoise correction. The second continuum is C-PCM, with 1.2 times the van der Waals radii (1.32 Å for H, and at least 2.4 Å for metals) and no surface tensions. The values in a vacuum are on the same structures. There most ions with two or more negative charges don't bind their last electrons, which only the basis holds in. CCSD(T) is a composite estimate of its basis limit in a vacuum, with ωB97M-V's solvation energy added: Hartree–Fock in quadruple zeta, MP2's correlation extrapolated from triple and quadruple zeta (both by PySCF), and Psi4's DLPNO-CCSD(T) less its local MP2 in triple zeta, with its normal cut-offs, but for a tight one on pairs and looser ones on triples. The bases are jun-cc-pV(n+d)Z for H, B to F and Al to Cl, cc-pwCVnZ for the d block, and aug-cc-pwCVnZ less its highest diffuse shell for the heavier p block, with core potentials from Cu on. The d block's outer cores and the heavier p block's d shells are correlated, and other cores are frozen. On 14 small reactions of ours, the local approximation was 0.014 eV (0.6% of their mean size) from canonical CCSD(T) on average, and at most 0.04 eV (3%), and bound every complex a little too weakly.", "charges_and_bond_orders": "Charges, Wiberg's bond orders (both in intrinsic atomic orbitals) and frontier levels are ωB97M-V's in SMD. Atoms are numbered by their lines in that point's own structure, and angles are in degrees.", "free_energies": "A free energy adds to each method's energy the zero-point and thermal terms of a rigid rotor and harmonic oscillator, with Grimme's free-rotor entropy for soft modes, at 1 mol/L. Each state is the lowest arrangement that was found for it, with no symmetry number or entropy of conformers, so values are for one bond. Changes of conformer and of hydrogen bonds, the moves of protons away from an intermediate's centre or within the reactants' and products' complexes, and a metal's uptake of water are all taken to be fast.", "barriers_and_rates": "The barrier is the largest rise in free energy along the path, from the separate reactants, their complex, or any intermediate that is reached before that rise's top. B3LYP-D4, with estimated thermal terms, judges which minima off the path are so reached. But where such a minimum seemed deep enough to raise the barrier, and its way in lay within about 30 kJ/mol of that top, ωB97M-V at 25 °C settles it for all methods. Every method's barrier is along the path that is lowest by ωB97M-V, which needn't be its own lowest. Rates are Eyring's, with no tunnelling or recrossing. The continuum is that of pure water at 25 °C at every temperature, which is a rough stand-in for a hot or concentrated bath, and its own entropy is counted in the energy. Bringing molecules together costs a gas's entropy here, so a barrier from the separate reactants probably grows too fast with temperature, by roughly 15 kJ/mol in 100 K, and these rates give no reliable activation energy."}, "known_errors": "These calculations missed their check against measurements, in every method. On 31 measured rates of molecules in water, ωB97M-V's barriers are 13 kJ/mol (17%) off on average, which is over a hundredfold in rate. It orders 49 of 53 clearly different pairs of molecules' rates rightly, but its differences are about as far off as the measured ones are large. Against 19 etch rates of Si, Ge and their compounds, each taken as one site's barrier, it's 27 kJ/mol (30%) off, and orders only 16 of 21 clear pairs rightly, so it doesn't predict selectivities. Its 22 activation energies are 30 kJ/mol (51%) too low on average. No molecule tested an oxidation, fluoride's attack on Si, or any bond of Si or Ge but Si–O, and nothing tested HfO₂, ZrO₂, a low-k film or any III–V compound but AlN. Water's own path also runs in such a bath, so a barrier above water's doesn't mean that this etchant slows the step. In our own tests, three new searches in place of the one, with an earlier and less thorough way of following them up, moved 102 barriers by 4 kJ/mol (6%) on average, 13 of them by over 10, and by at most 26. Converging and vibrating the structures again in a triple-zeta basis on every atom moved 21 smaller cases' barriers by 1.2 kJ/mol (1.4%) on average, and by at most 4. The forces leave out the grid's response. Adding it, on a finer grid, moved 34 structures' free energies by 0.3 kJ/mol on average (0.4% of a typical barrier), and by at most 3.", "separate_reactants": {"about": "The zero of every level is the cluster alone at 1 mol/L, and the etchant together with its waters at 1 mol/L, each in the continuum.", "cluster": {"centre": "Ge2", "centre's_charge": 1.89, "centre's_neighbours": [{"atoms": "Ge2–F7", "group": "F, which leaves", "length_ang": 1.834, "bond_order": 0.51, "charge": -0.65, "hydrogen_bonds_accepted": 0}, {"atoms": "Ge2–F1", "group": "F", "length_ang": 1.834, "bond_order": 0.51, "charge": -0.65, "hydrogen_bonds_accepted": 0, "angle_from_the_leaving_atom": 90}, {"atoms": "Ge2–F3", "group": "F", "length_ang": 1.835, "bond_order": 0.51, "charge": -0.65, "hydrogen_bonds_accepted": 0, "angle_from_the_leaving_atom": 180}, {"atoms": "Ge2–F4", "group": "F", "length_ang": 1.834, "bond_order": 0.51, "charge": -0.65, "hydrogen_bonds_accepted": 0, "angle_from_the_leaving_atom": 90}, {"atoms": "Ge2–F5", "group": "F", "length_ang": 1.834, "bond_order": 0.51, "charge": -0.65, "hydrogen_bonds_accepted": 0, "angle_from_the_leaving_atom": 90}, {"atoms": "Ge2–F6", "group": "F", "length_ang": 1.834, "bond_order": 0.51, "charge": -0.65, "hydrogen_bonds_accepted": 0, "angle_from_the_leaving_atom": 90}], "highest_filled_eV": -11.81, "lowest_empty_eV": 0.972}, "etchant_with_its_waters": {"molecules": "OH⁻ + 3 H₂O", "highest_filled_eV": -9.85}}, "mechanism": "dissociative: the bond breaks before the new group binds", "lowest_path_found": [{"point": "the reactants' complex", "molecules": "GeF₆²⁻ + OH⁻ + 3 H₂O", "free_energy_at_25_C_kJ_per_mol": {"ωB97M-V": 30.0, "PBE0-D3(BJ)": 32.3, "r²SCAN-D4": 25.4, "LC-ωPBE-D3(BJ)": 38.2, "ωB97M-V in C-PCM": 36.7}, "energy_without_thermal_terms_by_ωB97M-V_kJ_per_mol": -36.8, "centre": "Ge2", "centre's_charge": 1.89, "centre's_neighbours": [{"atoms": "Ge2–F7", "group": "F, which leaves", "length_ang": 1.841, "bond_order": 0.49, "charge": -0.61, "hydrogen_bonds_accepted": 1}, {"atoms": "Ge2–F1", "group": "F", "length_ang": 1.825, "bond_order": 0.52, "charge": -0.64, "hydrogen_bonds_accepted": 0, "angle_from_the_leaving_atom": 179}, {"atoms": "Ge2–F3", "group": "F", "length_ang": 1.824, "bond_order": 0.52, "charge": -0.64, "hydrogen_bonds_accepted": 0, "angle_from_the_leaving_atom": 90}, {"atoms": "Ge2–F4", "group": "F", "length_ang": 1.823, "bond_order": 0.52, "charge": -0.64, "hydrogen_bonds_accepted": 0, "angle_from_the_leaving_atom": 90}, {"atoms": "Ge2–F5", "group": "F", "length_ang": 1.84, "bond_order": 0.49, "charge": -0.61, "hydrogen_bonds_accepted": 1, "angle_from_the_leaving_atom": 89}, {"atoms": "Ge2–F6", "group": "F", "length_ang": 1.841, "bond_order": 0.49, "charge": -0.61, "hydrogen_bonds_accepted": 1, "angle_from_the_leaving_atom": 89}]}, {"point": "held point 1", "what": "No lower saddle was found for this part, in which Ge2–F7 breaks. In its place this is the structure relaxed with Ge2–F7 held apart, from which DFT falls to the bonded side when it's let go.", "force_left_on_that_bond_eV_per_ang": 0.04, "free_energy_at_25_C_kJ_per_mol": {"ωB97M-V": 139.0, "PBE0-D3(BJ)": 136.2, "r²SCAN-D4": 133.3, "LC-ωPBE-D3(BJ)": 143.2, "ωB97M-V in C-PCM": 156.3}, "energy_without_thermal_terms_by_ωB97M-V_kJ_per_mol": 79.7, "centre": "Ge2", "centre's_charge": 1.95, "centre's_neighbours": [{"atoms": "Ge2–F7", "group": "F, which leaves", "length_ang": 3.369, "bond_order": 0, "charge": -0.72, "hydrogen_bonds_accepted": 3}, {"atoms": "Ge2–F1", "group": "F", "length_ang": 1.771, "bond_order": 0.61, "charge": -0.58, "hydrogen_bonds_accepted": 0, "angle_from_the_leaving_atom": 69}, {"atoms": "Ge2–F3", "group": "F", "length_ang": 1.811, "bond_order": 0.55, "charge": -0.59, "hydrogen_bonds_accepted": 1, "angle_from_the_leaving_atom": 90}, {"atoms": "Ge2–F4", "group": "F", "length_ang": 1.795, "bond_order": 0.57, "charge": -0.6, "hydrogen_bonds_accepted": 0, "angle_from_the_leaving_atom": 83}, {"atoms": "Ge2–F5", "group": "F", "length_ang": 1.771, "bond_order": 0.61, "charge": -0.58, "hydrogen_bonds_accepted": 0, "angle_from_the_leaving_atom": 70}, {"atoms": "Ge2–F6", "group": "F", "length_ang": 1.763, "bond_order": 0.61, "charge": -0.58, "hydrogen_bonds_accepted": 0, "angle_from_the_leaving_atom": 177}]}, {"point": "intermediate 1", "what": "an intermediate with the bond broken and nothing in its place", "molecules": "GeF₅⁻ + F⁻ + OH⁻ + 3 H₂O", "free_energy_at_25_C_kJ_per_mol": {"ωB97M-V": 134.0, "PBE0-D3(BJ)": 129.0, "r²SCAN-D4": 128.7, "LC-ωPBE-D3(BJ)": 137.4, "ωB97M-V in C-PCM": 153.1}, "energy_without_thermal_terms_by_ωB97M-V_kJ_per_mol": 75.1, "centre": "Ge2", "centre's_charge": 1.97, "centre's_neighbours": [{"atoms": "Ge2–F7", "group": "F, which leaves", "length_ang": 4.551, "bond_order": 0, "charge": -0.74, "hydrogen_bonds_accepted": 3}, {"atoms": "Ge2–F1", "group": "F", "length_ang": 1.812, "bond_order": 0.54, "charge": -0.59, "hydrogen_bonds_accepted": 1, "angle_from_the_leaving_atom": 74}, {"atoms": "Ge2–F3", "group": "F", "length_ang": 1.764, "bond_order": 0.62, "charge": -0.58, "hydrogen_bonds_accepted": 0, "angle_from_the_leaving_atom": 164}, {"atoms": "Ge2–F4", "group": "F", "length_ang": 1.764, "bond_order": 0.62, "charge": -0.58, "hydrogen_bonds_accepted": 0, "angle_from_the_leaving_atom": 67}, {"atoms": "Ge2–F5", "group": "F", "length_ang": 1.764, "bond_order": 0.62, "charge": -0.58, "hydrogen_bonds_accepted": 0, "angle_from_the_leaving_atom": 58}, {"atoms": "Ge2–F6", "group": "F", "length_ang": 1.8, "bond_order": 0.56, "charge": -0.6, "hydrogen_bonds_accepted": 0, "angle_from_the_leaving_atom": 105}]}, {"point": "held point 2", "what": "No lower saddle was found for this part, in which Ge2–O9 forms and H15 moves from O9 to O10. In its place this is the structure relaxed with Ge2–O9 held apart, from which DFT falls to the bonded side when it's let go.", "force_left_on_that_bond_eV_per_ang": 0.04, "free_energy_at_25_C_kJ_per_mol": {"ωB97M-V": 142.7, "PBE0-D3(BJ)": 137.7, "r²SCAN-D4": 137.2, "LC-ωPBE-D3(BJ)": 145.8, "ωB97M-V in C-PCM": 148.8}, "energy_without_thermal_terms_by_ωB97M-V_kJ_per_mol": 84.1, "centre": "Ge2", "centre's_charge": 1.96, "centre's_neighbours": [{"atoms": "Ge2–F7", "group": "F, which leaves", "length_ang": 4.403, "bond_order": 0, "charge": -0.81, "hydrogen_bonds_accepted": 2}, {"atoms": "Ge2–F1", "group": "F", "length_ang": 1.771, "bond_order": 0.61, "charge": -0.58, "hydrogen_bonds_accepted": 0, "angle_from_the_leaving_atom": 90}, {"atoms": "Ge2–F3", "group": "F", "length_ang": 1.763, "bond_order": 0.61, "charge": -0.58, "hydrogen_bonds_accepted": 0, "angle_from_the_leaving_atom": 142}, {"atoms": "Ge2–F4", "group": "F", "length_ang": 1.81, "bond_order": 0.54, "charge": -0.59, "hydrogen_bonds_accepted": 1, "angle_from_the_leaving_atom": 120}, {"atoms": "Ge2–F5", "group": "F", "length_ang": 1.797, "bond_order": 0.57, "charge": -0.61, "hydrogen_bonds_accepted": 0, "angle_from_the_leaving_atom": 54}, {"atoms": "Ge2–F6", "group": "F", "length_ang": 1.769, "bond_order": 0.61, "charge": -0.58, "hydrogen_bonds_accepted": 0, "angle_from_the_leaving_atom": 55}, {"atoms": "Ge2–O9", "group": "OH₂", "length_ang": 3.459, "bond_order": 0.03, "charge": -0.91, "hydrogen_bonds_accepted": 0, "angle_from_the_leaving_atom": 37}]}, {"point": "the products' complex", "molecules": "GeHOF₅²⁻ + F⁻ + 3 H₂O", "free_energy_at_25_C_kJ_per_mol": {"ωB97M-V": -3.9, "PBE0-D3(BJ)": 0.6, "r²SCAN-D4": -5.3, "LC-ωPBE-D3(BJ)": 2.6, "ωB97M-V in C-PCM": 4.8}, "energy_without_thermal_terms_by_ωB97M-V_kJ_per_mol": -74.1, "centre": "Ge2", "centre's_charge": 1.85, "centre's_neighbours": [{"atoms": "Ge2–F7", "group": "F, which leaves", "length_ang": 4.947, "bond_order": 0, "charge": -0.73, "hydrogen_bonds_accepted": 3}, {"atoms": "Ge2–F1", "group": "F", "length_ang": 1.843, "bond_order": 0.5, "charge": -0.65, "hydrogen_bonds_accepted": 0}, {"atoms": "Ge2–F3", "group": "F", "length_ang": 1.835, "bond_order": 0.51, "charge": -0.65, "hydrogen_bonds_accepted": 0}, {"atoms": "Ge2–F4", "group": "F", "length_ang": 1.864, "bond_order": 0.47, "charge": -0.62, "hydrogen_bonds_accepted": 1}, {"atoms": "Ge2–F5", "group": "F", "length_ang": 1.859, "bond_order": 0.47, "charge": -0.62, "hydrogen_bonds_accepted": 1}, {"atoms": "Ge2–F6", "group": "F", "length_ang": 1.836, "bond_order": 0.52, "charge": -0.64, "hydrogen_bonds_accepted": 0}, {"atoms": "Ge2–O8", "group": "OH", "length_ang": 1.856, "bond_order": 0.61, "charge": -0.89, "hydrogen_bonds_accepted": 1}], "imaginary_modes_counted_as_real_per_cm": ["9i"]}], "barrier": {"at_25_C_kJ_per_mol": {"ωB97M-V": 142.7, "PBE0-D3(BJ)": 137.7, "r²SCAN-D4": 137.2, "LC-ωPBE-D3(BJ)": 145.8, "ωB97M-V in C-PCM": 156.3}, "range_over_the_methods_kJ_per_mol": 19.1, "that_range_as_percent_of_ωB97M-V's_barrier": 13, "by_ωB97M-V_it_runs": "from the separate reactants to held point 2", "its_parts_by_ωB97M-V_kJ_per_mol": {"energy_in_a_vacuum": 553.4, "the_continuum": -469.3, "zero_point_energy": 8.5, "thermal_enthalpy": -0.5, "minus_T_times_entropy": 50.7}, "the_same_rise_by_the_structures'_B3LYP-D4_kJ_per_mol": 139.5}, "rates": [{"celsius": 25, "barrier_by_ωB97M-V_kJ_per_mol": 142.7, "log10_of_the_rate_per_second_with_1_mol_per_L_of_etchant": {"ωB97M-V": -12.2, "PBE0-D3(BJ)": -11.3, "r²SCAN-D4": -11.2, "LC-ωPBE-D3(BJ)": -12.8, "ωB97M-V in C-PCM": -14.6}, "log10_of_the_dilute_rate_constant_from_the_separate_reactants_by_ωB97M-V_L_per_mol_s": -12.2}, {"celsius": 80, "barrier_by_ωB97M-V_kJ_per_mol": 152.7, "log10_of_the_rate_per_second_with_1_mol_per_L_of_etchant": {"ωB97M-V": -9.7, "PBE0-D3(BJ)": -9.0, "r²SCAN-D4": -8.9, "LC-ωPBE-D3(BJ)": -10.2, "ωB97M-V in C-PCM": -11.7}}], "net_reaction": {"about": "That bond's reaction with the neutral reagent, between separate molecules in the continuum with no explicit water, each at 1 mol/L but for water, which is pure. Against eight measured equilibria, ωB97M-V's net reactions are 28 kJ/mol (109%) too favourable for the four in which HF replaces a borate's OH, and 6 (47%) off on average for the rest. Against the NBS tables (Wagman et al., J. Phys. Chem. Ref. Data 11, Suppl. 2, 1982), ωB97M-V in SMD hydrates a lone HF 14 kJ/mol (43%) too weakly, and a water 4 kJ/mol (16%) too strongly, which by itself makes the side with HF too high.", "smiles": "O + [F][Ge-2]([F])([F])([F])([F])[F] >> F + [OH][Ge-2]([F])([F])([F])([F])[F]", "free_energy_at_25_C_kJ_per_mol": {"ωB97M-V": 54.4, "PBE0-D3(BJ)": 54.1, "r²SCAN-D4": 56.9, "LC-ωPBE-D3(BJ)": 55.6, "CCSD(T)": 52.8, "ωB97M-V in C-PCM": 57.8}, "energy_without_thermal_terms_by_ωB97M-V_kJ_per_mol": 63.3}, "starts_in_the_search": 9251, "doubts": ["With a charge of -3, the continuum's errors are likely to be much larger than usual.", "Some of these results are doubtful; see the notes after them."], "series": ["[MF₅–F]²⁻, in which what changes is the element M", "[GeF₅–F]²⁻ with each etchant"], "structures_ang": {"the separate cluster": ["F 0.625 0.496 -1.652", "Ge 0.000 0.000 0.000", "F -1.035 -1.297 -0.783", "F -0.625 -0.496 1.652", "F 1.379 -1.198 0.163", "F -1.380 1.198 -0.163", "F 1.035 1.297 0.783"], "the reactants' complex": ["F -3.092 1.983 -0.130", "Ge -1.295 1.926 0.178", "F -1.046 3.417 -0.842", "F -1.492 2.952 1.673", "F -1.078 0.871 -1.314", "F -1.517 0.406 1.193", "F 0.519 1.831 0.481", "O 1.436 -2.164 -0.227", "O 1.941 -0.314 1.579", "O -1.131 -2.238 0.365", "O 1.220 -0.431 -2.196", "H 1.970 -2.969 -0.284", "H 1.793 -1.056 0.910", "H 1.424 0.434 1.225", "H -1.287 -1.311 0.626", "H -0.148 -2.270 0.139", "H 1.348 -1.133 -1.483", "H 0.435 0.067 -1.896"], "held point 1": ["F 0.935 -2.139 0.022", "Ge -0.481 -1.824 1.038", "F 0.585 -2.025 2.488", "F -1.426 -1.434 -0.437", "F -1.248 -0.457 1.863", "F -1.358 -3.319 1.360", "F 1.133 1.033 0.276", "O -1.484 1.345 -2.749", "O 2.337 0.251 2.411", "O 0.990 0.475 -2.331", "O -1.142 2.297 -0.293", "H -2.102 0.601 -2.732", "H 1.877 0.566 1.578", "H 1.867 -0.570 2.632", "H 0.044 0.773 -2.522", "H 1.096 0.645 -1.363", "H -1.316 1.936 -1.221", "H -0.306 1.845 -0.021"], "intermediate 1": ["F 2.719 -0.474 1.002", "Ge 1.916 1.105 0.618", "F 3.352 1.975 1.159", "F 1.816 0.619 -1.074", "F 0.664 0.730 1.803", "F 1.091 2.656 0.228", "F -1.226 -2.093 -0.166", "O -2.537 0.024 0.811", "O 1.028 -2.795 0.869", "O -1.706 1.786 -0.983", "O -1.173 -0.462 -2.282", "H -2.069 -0.792 0.507", "H 0.162 -2.494 0.466", "H 1.587 -2.000 0.905", "H -0.880 2.177 -0.662", "H -2.225 0.731 0.157", "H -1.349 0.421 -1.819", "H -1.170 -1.114 -1.539"], "held point 2": ["F 1.219 0.443 -2.877", "Ge -0.346 0.993 -2.257", "F -1.373 1.632 -3.539", "F -0.970 -0.691 -2.481", "F 0.388 2.593 -1.895", "F -1.149 1.028 -0.681", "F 1.557 2.141 1.544", "O -1.554 -2.481 -0.322", "O 1.752 -0.131 0.253", "O -0.094 -1.532 1.619", "O -0.324 0.851 2.840", "H -0.981 -2.132 0.444", "H -1.364 -1.878 -1.062", "H 1.708 0.755 0.708", "H 1.086 -0.689 0.750", "H 0.322 -2.220 2.158", "H -0.255 -0.060 2.426", "H 0.380 1.379 2.372"], "the products' complex": ["F -3.229 0.613 -1.073", "Ge -1.494 1.164 -0.791", "F -1.429 1.956 -2.445", "F -1.555 0.434 0.922", "F 0.216 1.801 -0.439", "F -2.152 2.727 -0.087", "F 2.165 -1.510 1.192", "O -0.799 -0.406 -1.494", "O 1.875 1.060 1.635", "O 1.889 -1.103 -1.396", "O -0.379 -1.970 1.619", "H -1.145 -1.165 -1.001", "H 2.007 0.085 1.488", "H 1.264 1.329 0.919", "H 2.024 -1.274 -0.428", "H 0.952 -0.804 -1.456", "H -0.801 -1.122 1.375", "H 0.591 -1.816 1.459"]}, "notes_on_the_results": {"doubts": ["The highest point of the climb is held point 2, and no saddle, so the barrier is only a rough one."]}, "run_times": ["search by a learned potential (OrbMol-v2) plus a model of solvation, 2 runs (11 to 18 atoms): 298 to 1,315 s each on 16 vCPUs (AMD EPYC).", "convergence of saddles, with the descents to their ends, by B3LYP-D4 in C-PCM water, in PySCF, 3 runs (18 atoms): 256 to 618 s each on 8 vCPUs (AMD EPYC, Intel Xeon).", "relaxation of the lowest candidates by B3LYP-D4 in C-PCM water, in PySCF, 3 runs (18 atoms): 145 to 443 s each on 8 vCPUs (Intel Xeon).", "vibrations by B3LYP-D4 in C-PCM water, in PySCF, 5 runs (18 atoms): 286 to 396 s each on 16 vCPUs (AMD EPYC, Intel Xeon).", "def2-TZVPD single points in PySCF, in four functionals in SMD water, and in ωB97M-V also in C-PCM and a vacuum, 11 runs (2 to 18 atoms): 11 to 647 s each on 4 vCPUs (AMD EPYC).", "search by a learned potential (OrbMol-v2) plus a model of solvation, 4 runs (2 to 8 atoms): 10 to 23 s each on 4 vCPUs (AMD EPYC).", "relaxation of the lowest candidates by B3LYP-D4 in C-PCM water, in PySCF, 5 runs (2 to 11 atoms): 12 to 121 s each on 4 vCPUs (AMD EPYC, Intel Xeon).", "vibrations by B3LYP-D4 in C-PCM water, in PySCF, 5 runs (2 to 11 atoms): 7 to 125 s each on 4 vCPUs (AMD EPYC, Intel Xeon)."]}